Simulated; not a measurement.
{"formula": "VCoIrZn", "space_group": "F-43m", "property": "orbital make-up of the electronic states", "method": {"name": "r²SCAN, with Löwdin's projections of the states", "program": "our DFT code", "known_error": "In our tests on 61 crystals, our DFT code and VASP agreed within 0.05 eV on a centre and 1 point on a share nine times in ten, but another choice of orbitals often changes a share by 10 to 60% of itself, and typically moves a centre by 0.1 eV, or by 0.3 for an early metal's d and 0.7 for a metal's p."}, "notes": ["Our DFT code projects the states on free atoms' orbitals, made orthogonal by Löwdin's method, and our own script averages over energy, so counts and shares are approximate.", "A shell's centre is the mean energy of the middle 80% of its filled states, over all its element's atoms, and its marks are the means around their 10% and 90% points. Its count includes its share of the bonds, so a formally empty shell has one too.", "In our tests against measurement (in arXiv:1505.05245 and arXiv:2007.11150), r²SCAN put the d states of Zn and Cd 1.6 to 3.2 eV too high.", "Energies are from the Fermi level, and states are counted down to −12 eV, or −17 for V 3d and Zn 3d. A shell may have gaps between its marks, so its centre is a mean and needn't be a level. Weight in a distant band can pull a mark far out, and the centre too.", "Densities of states are of both spins, and are converged to about 5%, except beside narrow peaks and in dips. Those at the Fermi level are averaged over about 0.1 eV, so beside a steep edge they take in its tail.", "The rest of the states lies in shells that aren't named, such as most elements' outer s, or in no orbital, as between the atoms. Most metals' empty p shells aren't projected on, so their neighbours' counts and shares take in part of that weight.", "These states are calculated without spin–orbit coupling, which would split Ir 5d.", "The remaining notes are on the crystal's structure and ground state.", "r²SCAN can give a metal moments that are too large, or that the real one lacks, and can choose the wrong order."], "caution": "The crystal's structure or ground state is in some doubt; see the notes after the results.", "structure": {"cell": {"a": 5.898}, "sites": [["V", "4a", 0, 0, 0], ["Co", "4c", 0.25, 0.25, 0.25], ["Ir", "4d", 0.75, 0.75, 0.75], ["Zn", "4b", 0.5, 0.5, 0.5]], "relaxed_in": "r²SCAN", "starting_structure": "a calculated one from the Alexandria database"}, "values": {"filled_shells": {"V 3d": {"electrons_per_atom": 4.0, "centre_eV": -2.65, "lower_mark_eV": -5.3, "upper_mark_eV": -0.7}, "Co 3d": {"electrons_per_atom": 7.8, "centre_eV": -2.41, "lower_mark_eV": -4.3, "upper_mark_eV": -1.0}, "Ir 5d": {"electrons_per_atom": 8.2, "centre_eV": -3.57, "lower_mark_eV": -6.0, "upper_mark_eV": -1.5}, "Zn 3d": {"electrons_per_atom": 9.9, "centre_eV": -7.45, "lower_mark_eV": -7.7, "upper_mark_eV": -6.3}}, "states_at_the_fermi_level_per_eV_per_atom": 0.4, "mean_states_per_eV_per_atom_in_ranges_from_the_fermi_level": {"−1.5 to 0 eV": 0.76, "−0.3 to 0 eV": 0.34, "0 to 0.3 eV": 0.7, "0 to 1.5 eV": 1.22}, "shares_at_the_fermi_level_percent": {"V 3d": 46, "Co 3d": 23, "Ir 5d": 16, "Zn 3d": 1, "the rest": 13}, "states_at_the_fermi_level_per_eV_per_atom_of_its_element": {"V 3d": 0.75, "Co 3d": 0.38, "Ir 5d": 0.26, "Zn 3d": 0.011}}, "ground_state": {"method": "r²SCAN", "program": "our DFT code", "energy_above_hull_meV_per_atom": 0, "magnetic_order": "antiferromagnetic"}, "notes_on_the_results": {"notes": ["Within 1.5 eV of the Fermi level the density of states, per eV and atom and averaged over about 0.1 eV, is highest (2.42) at +1.30 eV. Within 1.5 eV of the Fermi level it is lowest (0.19) at +0.50 eV.", "The remaining notes are on the crystal's structure and ground state.", "In its magnetic order, a distortion strains the crystal by up to 0.4%, which is averaged out in the structure that is given."]}, "run_times": {"this_property": ["Our DFT code, r²SCAN single point with density of states (8 atoms, 486 k-points, 2,816-point k-mesh for the density of states, spin-polarised): 52 s on 16 vCPUs (AMD EPYC)."]}}